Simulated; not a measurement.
{"formula": "Bi12SiO20", "space_group": "I23", "property": "relaxed structure and ground state", "method": {"name": "vdW-DF2", "program": "VASP 6.6.1", "in_general": "The crystal is relaxed with density functional theory in VASP, a plane-wave PAW code, using vdW-DF2, a nonlocal van der Waals functional, with spin. DFT starts from a learned potential's guess (PET-MAD or PET-OMat) where that lies near the starting structure, and from the starting structure too where the guess goes far. A few collinear magnetic orders are tried wherever a moment survives, and the relaxation keeps the starting symmetry unless such an order lowers it. All this is at 0 K, for perfectly ordered crystals, without zero-point energy, spin–orbit coupling or a Hubbard U. VASP gives the energies, forces and stresses, and our own optimiser moves the atoms and the cell, with the stress corrected for the finite cutoff.", "caveats": ["Spin–orbit coupling, which is left out, may narrow this gap. In our tests on 266 insulators with bismuth, pooled over methods from PBE and r²SCAN to hybrids and G₀W₀, it took 0.45 eV off the gap in the median, and up to 1.7."]}, "structure": {"cell": {"a": 10.486}, "sites": [["Bi", "24f", 0.0151, 0.1782, 0.3161], ["Si", "2a", 0, 0, 0], ["O", "8c", 0.1955, 0.1955, 0.1955], ["O", "8c", 0.4075, 0.4075, 0.4075], ["O", "24f", 0.015, 0.3677, 0.7511]], "relaxed_in": "vdW-DF2", "starting_structure": "a measured one from the Crystallography Open Database", "before_relaxation": {"space_group": "I23", "cell": {"a": 10.104}, "sites": [["Bi", "24f", 0.0159, 0.1757, 0.3173], ["Si", "2a", 0, 0, 0], ["O", "8c", 0.1965, 0.1965, 0.1965], ["O", "8c", 0.406, 0.406, 0.406], ["O", "24f", 0.0147, 0.3655, 0.7528]]}}, "values": {"volume_Å3_per_atom": 17.47, "density_g_per_cm3": 8.23, "formation_energy_eV_per_atom": -1.54, "band_gap_eV": 2.3, "least_direct_gap_eV": 2.55, "magnetic_order": "none"}, "measured": ["Measured at an unlisted temperature: a = 10.104 Å (Appl. Phys. A 74, S1016, 2002; COD 1533225). The relaxed volume is 11.8% larger. In the measured cell, the relaxed fractional coordinates put every atom within 0.03 Å of its measured place."], "notes_on_the_results": {"notes": ["Relaxed Bi₁₂SiO₂₀: space group I23, 33 atoms in the primitive cell, 17.47 Å³ per atom, 8.23 g/cm³", "Neighbours: Bi has 5 O (3 at 2.13 to 2.29 and 2 at 2.71 to 2.75 Å) [2 more O at 3.23 to 3.30 Å]. Si has 4 O at 1.68 Å [SiO₄ tetrahedron]. O1 has 3 Bi at 2.28 Å. O2 has 1 Si at 1.68 Å and 3 Bi at 2.75 Å. O3 has 3 Bi (1 at 2.13, 1 at 2.29 and 1 at 2.71 Å, the nearest two 120° apart). The shortest Bi–Bi distance is 3.75 Å and Bi–Si 3.81 Å.", "Formation energy: −1.540 eV per atom, from rhombohedral Bi (space group R-3m), Si (space group Fd-3m) and O₂ molecules.", "Magnetism: no moments survive from a start with parallel spins.", "Band gap (vdW-DF2): 2.30 eV, indirect, from Γ to H. The least direct gap is 2.55 eV, at a point near k = (0.6, 0, 0). Spin–orbit coupling, which is left out, may narrow this gap. In our tests on 266 insulators with bismuth, pooled over methods from PBE and r²SCAN to hybrids and G₀W₀, it took 0.45 eV off the gap in the median, and up to 1.7. Here k is in the reciprocal axes of the conventional cell."]}, "run_times": {"this_calculation": ["The learned potential PET-MAD, first guess at the structure, which DFT may not use (33 atoms): 16 s on 4 vCPUs (AMD EPYC).", "VASP, vdW-DF2 single point (33 atoms, 2×2×2 k-mesh, spin-polarised, light settings): 2.2 min on 32 vCPUs (AMD EPYC).", "The learned potential PET-OMat, finite-difference Hessian to precondition DFT's relaxation, 2 runs (33 atoms): 10 s each on 4 vCPUs (AMD EPYC).", "VASP, vdW-DF2 relaxation, 2 runs (33 atoms): 4.5 min (2×2×2 k-mesh, 4 steps) and 8.4 min (32 k-points, 3 steps) on 32 vCPUs (AMD EPYC).", "VASP, vdW-DF2 single point with band energies (33 atoms, 3×3×3 k-mesh, bands at 49 k-points): 13 min on 32 vCPUs (AMD EPYC).", "Together these used 15 vCPU-hours."]}}